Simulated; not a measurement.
{"formula": "Y2Co2GeC", "space_group": "Immm", "property": "relaxed structure and formation energy", "method": {"name": "r²SCAN", "program": "dft", "known_error": "On magnetic metals in our tests, it missed measured formation enthalpies by 0.08 eV per atom and volumes by 2% on average. Its competing phases and elements may have used any of our builds. Put on one zero, their energies agreed within 0.13 meV per atom in nine of ten, but about one magnetic run in fifty ended in another state."}, "notes": ["A learned potential took the relaxation's first steps, and DFT finished it. No distortion of lower symmetry was looked for, except any that an order of spins or orbitals brings, so the crystal may be unstable against one.", "The hull is built from a list of measured and predicted phases of these elements, in the same method. Most of those were relaxed by a learned potential and then loosely by DFT, which in a few left the potential's cell as it was.", "In our tests the cohesive energies of 22 transition metals missed by 0.4 eV per atom on average, and a compound carries its elements' errors in proportion.", "The states at the Fermi level are averaged over about 0.1 eV.", "Our list of phases has no other structure of this formula, so none was compared.", "r²SCAN puts the magnetic metals Cr, Fe and Co too low in energy beside many of their compounds, so one that has been made can seem unstable, most of all where that element is among its competing phases. In our tests, the formation energies of CoSb, Co₂P, Zr₂Co, HfCo₂, FeGe, FeSi and Cr₃Si lay about 0.1 to 0.2 eV per atom above measured ones, but those of Pt's alloys with Cr or Fe (CrPt₃, FePt, FePt₃ and Fe₃Pt) lay about as far below.", "r²SCAN can give a metal moments that are too large, or that the real one lacks, and can choose the wrong order."], "structure": {"cell": {"a": 3.862, "b": 6.139, "c": 8.567}, "sites": [["Y", "4i", 0, 0, 0.3079], ["Co", "4g", 0, 0.2125, 0], ["Ge", "2b", 0, 0.5, 0.5], ["C", "2d", 0.5, 0, 0.5]], "relaxed_in": "r²SCAN", "before_relaxation": {"source": "a calculated one, made by putting other elements into a structure from the Materials Project or the Crystallography Open Database and relaxing it with the learned potential PET-OMat", "space_group": "Immm", "cell": {"a": 3.902, "b": 6.177, "c": 8.453}, "sites": [["Y", "4i", 0, 0, 0.3072], ["Co", "4g", 0, 0.2141, 0], ["Ge", "2b", 0, 0.5, 0.5], ["C", "2d", 0.5, 0, 0.5]]}}, "values": {"formation_energy_eV_per_atom": -0.485, "energy_above_hull_meV_per_atom": 57, "cohesive_energy_eV_per_atom": 5.35, "band_gap_eV": 0.0, "states_at_fermi_level_per_eV_per_atom": 0.23, "unenhanced_sommerfeld_coefficient_mJ_per_K2_per_mol_of_atoms": 0.54, "density_g_per_cm3": 6.22, "volume_Å3_per_atom": 16.93, "magnetic_order": "antiferromagnetic", "kind_of_order_is_decided_in_this_method": true, "net_moment_μB_per_formula_unit": 0.0, "dimensions_of_bonding": 3, "is_polar": false, "nearest_neighbours_Å": {"Co–C": 1.76, "Co–Ge": 2.33, "Y–C": 2.54}, "neighbours": {"Y": "2 C at 2.54 Å (99° apart), 6 Co (2 at 2.94 and 4 at 3.09 Å), 2 Ge at 3.27 Å and 1 Y at 3.29 Å [2 more Ge at 3.48 Å]", "Co": "1 C at 1.76 Å, 2 Ge at 2.33 Å, 1 Co at 2.61 Å and 6 Y (2 at 2.94 and 4 at 3.09 Å)", "Ge": "4 Co at 2.33 Å and 4 Y at 3.27 Å [4 more Y at 3.48 Å]", "C": "2 Co at 1.76 Å (180° apart) and 4 Y at 2.54 Å [CCo₂Y₄ octahedron, angles 81 to 99°]"}, "shortest_distances_of_other_pairs_Å": {"Ge–Ge": 3.86}, "lowest_mixture_of_other_formulas": [{"formula": "Y4Ge3", "space_group": "I-43d", "share_of_atoms": 0.389, "formation_energy_eV_per_atom": -1.013, "structure_is_by_analogy": true}, {"formula": "YCoC2", "space_group": "Cc", "share_of_atoms": 0.311, "formation_energy_eV_per_atom": -0.387, "structure_is_by_analogy": true}, {"formula": "YCo11", "space_group": "I4_1/amd", "share_of_atoms": 0.267, "formation_energy_eV_per_atom": -0.06, "structure_is_from": "our own calculations"}, {"formula": "YCoC", "space_group": "P4_2/mmc", "share_of_atoms": 0.033, "formation_energy_eV_per_atom": -0.37, "structure_is_from": "the Materials Project"}], "energy_above_that_mixture_meV_per_atom": 57}, "notes_on_the_results": {"notes": ["The formation energy is relative to hcp Y (ferromagnetic in r²SCAN, unlike the real metal; the moments lower that metal by about 40 meV per Y atom), ferromagnetic fcc Co (lower in r²SCAN than its usual form), diamond Ge and graphite.", "It has no gap, as the valence and conduction bands overlap, by at least 0.39 eV."]}, "run_times": {"relaxation_and_ground_state": ["r²SCAN single point, 9 runs: from 9 s (6 atoms, 360 k-points, light settings) to 33 s (12 atoms, 180 k-points, spin-polarised, light settings) on 4 vCPUs (AMD EPYC), summing to 2.7 min.", "r²SCAN single point, 7 runs (12 atoms, spin-polarised): from 8 s (180 k-points, light settings) to 33 s (504 k-points) on 16 vCPUs (AMD EPYC), summing to 1.8 min.", "r²SCAN relaxation, 2 runs (6 atoms, 360 k-points): 16 s (6 steps) and 21 s (5 steps) on 4 vCPUs (AMD EPYC).", "r²SCAN relaxation (12 atoms, 180 k-points, spin-polarised, 7 steps): 42 s on 16 vCPUs (AMD EPYC).", "r²SCAN single point with band energies, 2 runs (12 atoms, 504 k-points, spin-polarised): 49 s (bands at 25 k-points) and 53 s (bands at 327 k-points) on 16 vCPUs (AMD EPYC).", "Together these used 81 vCPU-minutes."]}}